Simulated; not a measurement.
{"formula": "Mg3ZrCu4", "space_group": "R-3m", "property": "orbital make-up of the electronic states", "method": {"name": "r²SCAN, with Löwdin's projections of the states", "program": "our DFT code", "known_error": "In our tests on 61 crystals, our DFT code and VASP agreed within 0.05 eV on a centre and 1 point on a share nine times in ten, but another choice of orbitals often changes a share by 10 to 60% of itself, and typically moves a centre by 0.1 eV, or by 0.3 for an early metal's d and 0.7 for a metal's p."}, "notes": ["Our DFT code projects the states on free atoms' orbitals, made orthogonal by Löwdin's method, and our own script averages over energy, so counts and shares are approximate.", "A shell's centre is the mean energy of the middle 80% of its filled states, over all its element's atoms, and its marks are the means around their 10% and 90% points. Its count includes its share of the bonds, so a formally empty shell has one too.", "Energies are from the Fermi level, and states are counted down to −12 eV, or −17 for Zr 4d. A shell may have gaps between its marks, so its centre is a mean and needn't be a level. Weight in a distant band can pull a mark far out, and the centre too.", "Densities of states are of both spins, and are converged to about 5%, except beside narrow peaks and in dips. Those at the Fermi level are averaged over about 0.1 eV, so beside a steep edge they take in its tail."], "caution": "Some of these results are doubtful; see the notes after them.", "values": {"filled_shells": {"Zr 4d": {"electrons_per_atom": 3.6, "centre_eV": -2.16, "lower_mark_eV": -4.5, "upper_mark_eV": -0.3}, "Cu 3d": {"electrons_per_atom": 9.8, "centre_eV": -3.3, "lower_mark_eV": -4.0, "upper_mark_eV": -2.7}}, "states_at_the_fermi_level_per_eV_per_atom": 0.4, "mean_states_per_eV_per_atom_in_ranges_from_the_fermi_level": {"−1.5 to 0 eV": 0.43, "−0.3 to 0 eV": 0.37, "0 to 0.3 eV": 0.47, "0 to 1.5 eV": 0.38}, "shares_at_the_fermi_level_percent": {"Zr 4d": 34, "Cu 3d": 10, "the rest": 55}, "states_at_the_fermi_level_per_eV_per_atom_of_its_element": {"Zr 4d": 1.11, "Cu 3d": 0.082}}, "structure": {"cell": {"a": 4.454, "c": 22.002}, "sites": [["Mg", "3a", 0, 0, 0], ["Mg", "6c", 0, 0, 0.2521], ["Zr", "3b", 0, 0, 0.5], ["Cu", "6c", 0, 0, 0.1244], ["Cu", "6c", 0, 0, 0.3766]], "relaxed_in": "r²SCAN", "starting_structure": "a calculated one from the Alexandria database"}, "ground_state": {"method": "r²SCAN", "program": "our DFT code", "energy_above_hull_meV_per_atom": 65, "magnetic_order": "none"}, "notes_on_the_results": {"notes": ["Within 1.5 eV of the Fermi level the density of states, per eV and atom and averaged over about 0.1 eV, is highest (0.63) at −0.60 eV. Within 1.5 eV of the Fermi level it is lowest (0.26) at +1.35 eV.", "The rest of the states lies in shells that aren't named, such as most elements' outer s, or in no orbital, as between the atoms. At the Fermi level it is so large that the named shells are a poor description. Most metals' empty p shells aren't projected on, so their neighbours' counts and shares take in part of that weight."]}, "run_times": {"this_property": ["Our DFT code, r²SCAN single point with density of states (8 atoms, 9×9×9 k-mesh, 17×17×17 k-mesh for the density of states): 22 s on 16 vCPUs (AMD EPYC)."]}}